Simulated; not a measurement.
{"formula": "TiNb3Al2C2", "space_group": "P3m1", "property": "electric field gradients and quadrupole couplings", "method": {"name": "r²SCAN", "program": "dft", "known_error": "In our tests on 74 crystals, 83 quadrupole couplings of various elements lay typically 10% from the measured ones, and within 25% four times in five, though small ones can be far off."}, "notes": ["The gradients are for atoms at rest. Vzz is the tensor's principal value of largest size. A coupling is the size of eQVzz/h, for the isotope's tabulated quadrupole moment Q (Stone, IAEA, INDC(NDS)-0833, 2021). A site's number counts its element's sites in the structure's order."], "structure": {"cell": {"a": 3.084, "c": 13.939}, "sites": [["Ti", "1a", 0, 0, 0], ["Nb", "1a", 0, 0, 0.3233], ["Nb", "1b", "1/3", "2/3", 0.5035], ["Nb", "1b", "1/3", "2/3", 0.8266], ["Al", "1a", 0, 0, 0.6648], ["Al", "1b", "1/3", "2/3", 0.1615], ["C", "1c", "2/3", "1/3", 0.4132], ["C", "1c", "2/3", "1/3", 0.9188]], "relaxed_in": "r²SCAN", "starting_structure": "a calculated one from the Materials Project"}, "values": {"sites": {"Ti": {"Vzz_1e21_V_per_m2": 2.09, "asymmetry": 0.0, "isotope": "49Ti", "quadrupole_coupling_size_MHz": 12.5, "highest_NQR_line_MHz": 2.68}, "Nb1": {"Vzz_1e21_V_per_m2": 3.74, "asymmetry": 0.0, "isotope": "93Nb", "quadrupole_coupling_size_MHz": 28.9, "highest_NQR_line_MHz": 4.82}, "Nb2": {"Vzz_1e21_V_per_m2": 4.76, "asymmetry": 0.0, "isotope": "93Nb", "quadrupole_coupling_size_MHz": 36.8, "highest_NQR_line_MHz": 6.13}, "Nb3": {"Vzz_1e21_V_per_m2": 4.49, "asymmetry": 0.0, "isotope": "93Nb", "quadrupole_coupling_size_MHz": 34.7, "highest_NQR_line_MHz": 5.78}, "Al1": {"Vzz_1e21_V_per_m2": -4.14, "asymmetry": 0.0, "Vzz_axis": "along c", "isotope": "27Al", "quadrupole_coupling_size_MHz": 14.7, "highest_NQR_line_MHz": 4.4}, "Al2": {"Vzz_1e21_V_per_m2": -4.24, "asymmetry": 0.0, "Vzz_axis": "along c", "isotope": "27Al", "quadrupole_coupling_size_MHz": 15.0, "highest_NQR_line_MHz": 4.51}, "C1": {"Vzz_1e21_V_per_m2": 0.2, "asymmetry": 0.0}, "C2": {"Vzz_1e21_V_per_m2": 0.12, "asymmetry": 0.0}}}, "ground_state": {"method": "r²SCAN", "program": "dft", "energy_above_hull_meV_per_atom": 9, "magnetic_order": "none"}, "notes_on_the_results": {"notes": ["By Löwdin's projections, Al1's p orbital along the axis of Vzz holds 0.95 electrons, and the two across it 0.66 each on average; Al2's p orbital along the axis of Vzz holds 1.00 electrons, and the two across it 0.67 each on average. These counts move charge from anions to cations, so they compare only between sites with like neighbours, and to about 0.03 electron. In our tests such counts followed large changes of a gradient, but not always those of about 10%.", "At Ti, Nb1, Nb2, Nb3, C1 and C2, a coarser mesh of k-points may change the gradient by up to a quarter, or by 0.04 × 10²¹ V/m² where it is small."]}, "run_times": {"this_property": ["r²SCAN single point with electric field gradients (8 atoms, 4,056 k-points): 19 s on 16 vCPUs (AMD EPYC).", "r²SCAN single point with electric field gradients (8 atoms, 1,764 k-points): 32 s on 4 vCPUs (AMD EPYC).", "r²SCAN single point (8 atoms, 972 k-points): 23 s on 4 vCPUs (AMD EPYC).", "Together these used 8.7 vCPU-minutes."]}}